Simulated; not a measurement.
{"formula": "BaAg2SnTeSe3", "space_group": "P1", "property": "refractive index and optical absorption", "method": {"name": "r²SCAN+rVV10 by independent particles, moved to HSE06's gap, without excitons, local fields, phonons or spin–orbit coupling", "program": "dft", "known_error": "In our tests on 54 crystals with direct gaps over 1.2 eV, it missed the refractive index measured below the gap by 3% on average, while Abbe numbers were about a quarter too high, and absorption near the edge was often only half the measured."}, "notes": ["The onsets share the error of HSE06's gap. In our tests on 80 compounds of Cu or Ag, HSE06 missed the measured gap by 0.35 eV on average, and was usually too narrow.", "Coordinates of k are in the reciprocal axes of the conventional cell.", "The remaining notes are on the crystal's structure and ground state.", "r²SCAN+rVV10 puts Cu's and Ag's filled d levels too high, so such a compound's gap is typically 0.6 to 1.1 eV too narrow, and can close."], "caution": "Some of these results are doubtful; see the notes after them.", "structure": {"cell": {"a": 6.677, "b": 6.653, "c": 6.817, "alpha": 114.74, "beta": 111.59, "gamma": 101.14}, "sites": [["Ag", "1a", 0, 0, 0], ["Ag", "1a", 0.3322, 0.3687, -0.0003], ["Ba", "1a", 0.6723, 0.1804, 0.4763], ["Sn", "1a", 0.1966, 0.7089, 0.5165], ["Te", "1a", 0.8056, 0.3228, 0.0826], ["Se", "1a", 0.1681, 0.0848, 0.5194], ["Se", "1a", 0.2069, 0.7188, 0.8975], ["Se", "1a", 0.554, 0.6612, 0.4856]], "relaxed_in": "r²SCAN+rVV10", "starting_structure": "a calculated one from the Open Quantum Materials Database"}, "values": {"refractive_index_at_long_wavelengths": 2.76, "electronic_permittivity": 7.63, "refractive_index_at_589_nm": 3.19, "refractive_index_at_589_nm_by_polarisation": {"at 47° from b": 2.94, "at 36° from a": 3.28, "nearly perpendicular to the ab plane": 3.35}, "birefringence_at_long_wavelengths": 0.255, "birefringence_at_589_nm": 0.41, "abbe_number": null, "onset_of_direct_absorption_at_1_per_μm_eV": 1.74, "onset_above_band_gap_eV": 0.88, "onset_of_direct_absorption_at_10_per_μm_eV": 2.46, "direct_absorption_at_589_nm_per_μm": 3.1, "efficiency_of_an_ideal_solar_cell_0.5_μm_thick_by_direct_absorption_percent": 15.2}, "ground_state": {"method": "r²SCAN+rVV10", "program": "dft", "energy_above_hull_meV_per_atom": 27, "magnetic_order": "none"}, "notes_on_the_results": {"notes": ["Every transition is moved up by 0.48 eV, which makes the least direct gap 0.86 eV, as in HSE06. That is also its band gap.", "The transition across r²SCAN+rVV10's least direct gap, at the zone-boundary point k = (0.5, 0.5, −0.5), is weak: its Kane energy 2|p|²/m is 0.07 eV, as a mean over polarisations. The first transition at that point whose mean Kane energy is 1 eV or more lies 1.67 eV higher.", "Direct absorption that is under 1 per μm, but can still matter in a thick piece, begins at the least direct gap of 0.86 eV.", "Some polarisation reaches 1 per μm at 1.48 eV, and at 2.04 eV all of them do, a spread of 0.56 eV. The first polarisation lies at 42° from c and the last at 38° from b, 85° apart.", "Up to 8 eV, the mean ε₂, smoothed by 0.1 eV, has peaks of 9.0 at 3.3 eV and 9.0 at 5.5 eV.", "Light of 589 nm lies above the direct gap, so the index there is the real part of a complex one, which we haven't tested and which can change fast with the wavelength. The mean index rises by 0.2754 from 656 to 486 nm, for an Abbe number of 8.0, which doesn't count, since the crystal absorbs at or near those wavelengths.", "Sunlight (AM1.5G) offers 52.1 mA/cm² above the band gap of 0.86 eV, of which a film 500 nm thick on a mirror, with no reflection at its front, absorbs 29.6. With only the radiative loss of a perfect absorber with that gap, a film's efficiency would be 15.2%. That is as uncertain as the absorption near the edge.", "The shift exceeds the gap that it corrects, so the strength of the absorption near the edge is uncertain. If p, d or f levels of Te form a band edge, spin–orbit coupling mixes them, which can brighten a weak or forbidden transition, though not one that parity forbids, and can shrink the spread between polarisations."]}, "run_times": {"this_property": ["HSE06 single point with band energies (8 atoms, 4×4×4 k-mesh, bands at 2 k-points): 41 s on 16 vCPUs (AMD EPYC).", "HSE06 single point (8 atoms, 4×4×4 k-mesh): 27 s on 16 vCPUs (AMD EPYC).", "r²SCAN+rVV10 single point with independent-particle optics (8 atoms, 150 k-points, 110 bands, k·p interpolation between the k-points): 44 s on 16 vCPUs (AMD EPYC).", "r²SCAN+rVV10 single point with independent-particle optics (8 atoms, 150 k-points, 1 k-point for the optics, 16 empty bands): 33 s on 16 vCPUs (AMD EPYC).", "Together these used 39 vCPU-minutes."]}}